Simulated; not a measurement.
{"formula": "BaMo2O3(PO4)(P2O7)", "space_group": "Cc", "property": "electronic permittivity and Born charges", "method": {"name": "HSE06 perturbation theory, with the ions held, on the structure from r²SCAN+U (U = 2.7 eV on Mo), in its magnetic order", "program": "dft", "known_error": "In our tests of HSE06 on 15 magnetic insulators, beside four in which it gave no value or didn't finish, the electronic permittivity was typically 6% from the measured one, and no crystal's mean error was much over 10%, except in two compounds of Eu, whose values were 20 and 51% too high, but no tested crystal had a moment on a 4d or 5d metal."}, "notes": ["The indices and the reflectance, at normal incidence, hold well below the gap and above the vibrations, and the polarisability is by Clausius and Mossotti's relation. A single permittivity is a mean over directions, and the single index and the reflectance follow from the mean electronic permittivity. The principal indices are listed lowest first, and the birefringence is their spread.", "Tensors have x along a and y in the plane of a and b, and a Born tensor is that of the atom at its site's listed position, with a row for each direction of the field. An element's sites are numbered in the structure's order.", "The structure's stability wasn't tested in HSE06.", "The remaining notes are on the crystal's structure and ground state.", "The gap in r²SCAN+U may be too narrow, but a U on Mo or W can also open a gap in a crystal that is really a metal.", "r²SCAN+U can choose the wrong magnetic order, or give one to a crystal that really has none.", "A U can give moments to a compound with one d electron that really has none, as it does the metal SrVO₃, and VO₂, whose ions really pair."], "caution": "Some of these results are doubtful; see the notes after them.", "structure": {"cell": {"a": 13.123, "b": 9.698, "c": 8.673, "beta": 99.54}, "sites": [["Ba", "4a", -0.0013, 0.0434, -0.0025], ["Mo", "4a", 0.1529, 0.3326, 0.3436], ["Mo", "4a", 0.348, 0.1506, 0.1687], ["P", "4a", 0.0087, 0.4313, 0.0031], ["P", "4a", 0.2207, 0.1146, 0.8079], ["P", "4a", 0.2842, 0.3926, 0.6966], ["O", "4a", 0.0552, 0.3327, 0.1376], ["O", "4a", 0.0812, 0.2284, 0.439], ["O", "4a", 0.0913, 0.4945, 0.9192], ["O", "4a", 0.1135, 0.0629, 0.7481], ["O", "4a", 0.2225, 0.2758, 0.7703], ["O", "4a", 0.2284, 0.4773, 0.2275], ["O", "4a", 0.2327, 0.2062, 0.2717], ["O", "4a", 0.2352, 0.1093, 0.9882], ["O", "4a", 0.2699, 0.3644, 0.5184], ["O", "4a", 0.3095, 0.0498, 0.7436], ["O", "4a", 0.3829, 0.3087, 0.1152], ["O", "4a", 0.3976, 0.394, 0.7585], ["O", "4a", 0.4402, 0.1632, 0.3872], ["O", "4a", 0.4511, 0.046, 0.0705]], "relaxed_in": "r²SCAN+U (U = 2.7 eV on Mo)", "starting_structure": "a calculated one from the Materials Project"}, "values": {"electronic_permittivity": 3.61, "refractive_index": 1.9, "principal_refractive_indices": [1.806, 1.87, 2.017], "birefringence": 0.212, "reflectance_below_the_gap": 0.096, "electronic_polarisability_Å3_per_formula_unit": 30.2, "electronic_permittivity_tensor": [[3.85, 0, -0.36], [0, 3.5, 0], [-0.36, 0, 3.48]], "born_charges_e": [{"site": "Ba", "mean": 2.89, "tensor": [[3.01, -0.14, 0.08], [0.02, 2.84, -0.05], [0.1, 0.16, 2.83]]}, {"site": "Mo1", "mean": 5.79, "tensor": [[5.63, -1.07, -0.11], [0.08, 5.45, -0.75], [0.2, 0.63, 6.31]]}, {"site": "Mo2", "mean": 5.01, "tensor": [[4.62, 0.06, 0.06], [-0.33, 5.23, -0.23], [0.32, 0.04, 5.19]]}, {"site": "P1", "mean": 5.52, "tensor": [[6.24, -0.94, 0.13], [0.61, 5.22, -0.44], [-0.85, 0.32, 5.09]]}, {"site": "P2", "mean": 4.07, "tensor": [[3.21, 0.42, -0.1], [-0.85, 4.33, 0.87], [-0.2, -0.56, 4.68]]}, {"site": "P3", "mean": 4.3, "tensor": [[3.48, -0.41, 0.01], [0.08, 4.66, 0.35], [-0.54, 0.42, 4.75]]}, {"site": "O1", "mean": -2.32, "tensor": [[-2.06, 0.6, -2.21], [0.42, -1.84, 1.35], [-0.88, 0.52, -3.06]]}, {"site": "O2", "mean": -1.35, "tensor": [[-1.55, -0.96, 0.68], [-0.69, -1.28, 0.57], [0.63, 0.71, -1.22]]}, {"site": "O3", "mean": -2.62, "tensor": [[-3.25, -2.06, 1.31], [-1.51, -2.67, 0.97], [1.28, 1.27, -1.94]]}, {"site": "O4", "mean": -1.79, "tensor": [[-2.09, -0.43, -0.27], [-0.28, -1.39, -0.35], [-0.43, -0.26, -1.9]]}, {"site": "O5", "mean": -1.99, "tensor": [[-1.13, -0.59, 0.27], [-0.65, -3.28, 0.64], [0.47, 1.12, -1.56]]}, {"site": "O6", "mean": -2.12, "tensor": [[-1.71, -1.1, 0.48], [-1.37, -3.02, 1.03], [0.65, 0.99, -1.64]]}, {"site": "O7", "mean": -1.17, "tensor": [[-1.14, 0.76, 0.22], [0.57, -1.44, -0.27], [0.22, -0.42, -0.94]]}, {"site": "O8", "mean": -1.96, "tensor": [[-1.11, -0.21, -0.38], [-0.26, -1.0, -0.68], [-0.95, -0.25, -3.76]]}, {"site": "O9", "mean": -2.07, "tensor": [[-1.2, -0.03, -0.29], [-0.41, -1.12, -0.79], [-1.13, -0.6, -3.89]]}, {"site": "O10", "mean": -1.99, "tensor": [[-1.7, 0.58, 0.39], [1.26, -2.79, -0.88], [0.54, -0.52, -1.49]]}, {"site": "O11", "mean": -1.42, "tensor": [[-1.19, -0.92, 0.32], [-0.4, -2.07, 0.36], [0.32, 0.66, -1.0]]}, {"site": "O12", "mean": -1.79, "tensor": [[-2.22, -0.09, -0.35], [-0.18, -1.36, -0.16], [-0.32, -0.3, -1.8]]}, {"site": "O13", "mean": -2.24, "tensor": [[-2.1, 0.37, -1.73], [0.59, -1.84, 0.84], [-0.98, 0.51, -2.77]]}, {"site": "O14", "mean": -2.75, "tensor": [[-3.75, 2.43, 1.49], [1.7, -2.62, -0.98], [1.52, -1.26, -1.88]]}]}, "ground_state": {"method": "r²SCAN+U", "program": "dft", "energy_above_hull_meV_per_atom": 0, "magnetic_order": "ferromagnetic", "kind_of_order_is_decided_in_this_method": false}, "notes_on_the_results": {"notes": ["The field's k-mesh was a little too coarse. So HSE06's response is corrected by half of the change that PBEsol+U shows from that mesh to a converged one, since HSE06's electronic permittivity changed by about that share in our tests. Uncorrected, the mean electronic permittivity is 3.58.", "The remaining notes are on the crystal's structure and ground state.", "The magnetic order is undecided, since the lowest states are too close to rank with confidence.", "The gap depends on the order: in r²SCAN+U and on the same k-points, another state, with opposed spins and no net moment, has a gap that is 0.20 eV wider."]}, "run_times": {"this_property": ["HSE06 single point (40 atoms, 8 k-points, spin-polarised): 5.9 min on 16 vCPUs (AMD EPYC).", "HSE06 DFPT permittivity and Born charges with their ground state (40 atoms, 8 k-points, spin-polarised): 46 min on 32 vCPUs (AMD EPYC).", "PBEsol+U single point, 3 runs (40 atoms, spin-polarised): from 47 s (18 k-points) to 4.6 min (84 k-points) on 4 vCPUs (Intel Xeon), summing to 6.2 min.", "PBEsol+U search for the lowest filling of the orbitals (40 atoms, 9 k-points, spin-polarised, light settings): 1.9 min on 4 vCPUs (AMD EPYC 9R45).", "PBEsol+U single point with band energies (40 atoms, 84 k-points, bands at 74 k-points, spin-polarised): 2.2 min on 16 vCPUs (AMD EPYC).", "PBEsol+U single point with band energies (40 atoms, 84 k-points, bands at 32 k-points, spin-polarised): 3.3 min on 4 vCPUs (AMD EPYC 9R45).", "PBEsol+U DFPT permittivity and Born charges with their ground state (40 atoms, 8 k-points, spin-polarised): 24 min on 4 vCPUs (Intel Xeon 6975P-C).", "PBEsol+U DFPT permittivity and Born charges with their ground state (40 atoms, 30 k-points, 48-point k-mesh for the field's response in a reduced basis, spin-polarised): 6.3 min on one H100 GPU.", "Together these used 29 vCPU-hours and 6.3 min of an H100."]}}